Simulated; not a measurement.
{"formula": "K3TlNp2Se6", "space_group": "C2/m", "property": "effective masses", "method": {"name": "r²SCAN+rVV10 without spin–orbit coupling or phonons, as the bare bands' conductivity masses, averaged over each edge's carriers at 300 K", "program": "The DFT code and BoltzTraP2 26.3.1", "known_error": "We have no test on magnets or on bands as narrow as its electrons', whose masses depend strongly on the functional, and whose real carriers often hop as small polarons."}, "notes": ["A carrier's mass is the harmonic mean over directions.", "The distance to the next band is the least at one k-point, among the states within 0.1 eV of the edge.", "The moments are held in their order, which a real crystal may have lost at 300 K. Another order, even of nearly the same energy, can halve or double a heavy mass.", "Values are capped at 50 mₑ. A heavier mass is only rough, and the interpolation's noise can make it far too light.", "In reality an actinide's 5f bands are much changed by spin–orbit coupling and by correlation, which are left out, so the figures for any edge that is made of them are only a rough guide.", "The remaining notes are on the crystal's structure and ground state.", "A partly filled 5f shell has several states in r²SCAN, and a calculation can end in one that is up to 0.1 eV per atom above the lowest, with another gap and another ranking of the magnetic orders.", "The ground state's moments on neptunium are the spins alone, without the orbital moments that spin–orbit coupling brings. The real moments on neptunium, and their order, may be quite different, or they may vanish.", "r²SCAN puts the filled 5f levels of neptunium too high and the empty ones too low, so the real gap may be much wider than r²SCAN's.", "The ground state's band edges weren't searched for again with spin–orbit coupling, so its gap with that may be too wide. The ground state's two gaps alone don't show whether spin–orbit coupling has inverted the bands.", "With spin–orbit coupling a gap in r²SCAN+rVV10 is usually too narrow, unless the bands are inverted, so it needn't be nearer the real one than the gap without.", "r²SCAN+rVV10 can choose the wrong magnetic order, or give one to a crystal that really has none."], "caution": "Some of these results are doubtful; see the notes after them.", "structure": {"cell": {"a": 19.23, "b": 4.279, "c": 9.155, "beta": 103.51}, "sites": [["K", "2a", 0, 0, 0], ["K", "4i", 0.3483, 0, 0.659], ["Tl", "2c", 0, 0, 0.5], ["Np", "4i", 0.331, 0, 0.165], ["Se", "4i", 0.175, 0, 0.6323], ["Se", "4i", 0.1766, 0, 0.0581], ["Se", "4i", 0.4742, 0, 0.2359]], "relaxed_in": "r²SCAN+rVV10", "starting_structure": "a calculated one from the Alexandria database"}, "values": {"electron_mass_mₑ": 17, "electron_masses_by_direction_mₑ": {"along b": 6.6, "at 19° from [101]": 42, "at 21° from [10−1]": "over 50"}, "electron_density_of_states_mass_mₑ": 12, "effective_density_of_conduction_states_at_300_K_per_cm3": 1.1e+21, "distance_to_the_next_conduction_band_of_its_spin_eV": 0.02, "hole_mass_mₑ": 2.3, "hole_masses_by_direction_mₑ": {"along c": 1.2, "along b": 2.0, "normal to the bc plane": "over 50"}, "hole_density_of_states_mass_mₑ": 2.7, "effective_density_of_valence_states_at_300_K_per_cm3": 1.1e+20, "distance_to_the_next_valence_band_of_its_spin_eV": 0.09}, "ground_state": {"method": "r²SCAN+rVV10", "program": "dft", "energy_above_hull_meV_per_atom": 31, "magnetic_order": "antiferromagnetic"}, "notes_on_the_results": {"notes": ["Spin–orbit coupling, which is left out, takes much of r²SCAN+rVV10's gap, so the real masses may be far from these, and even several times lighter.", "Electrons: 6.57 mₑ along b, 42.3 at 19° from [101] and 780 at 21° from [10−1], with a harmonic mean of 16.9. Their density-of-states mass, with all bands and valleys, is 12.1 mₑ. At the edge's own wavevector, the next band of its spin lies 0.08 eV higher. Among the states within 0.1 eV of the edge, that vertical distance falls to about 0.02 eV.", "Holes: 1.21 mₑ along c, 2.04 along b and 68 normal to the bc plane, with a harmonic mean of 2.25. Their density-of-states mass, with all bands and valleys, is 2.70 mₑ. At the edge's own wavevector, the next band of its spin lies 0.41 eV lower. Among the states within 0.1 eV of the edge, that vertical distance falls to about 0.09 eV.", "The gap of these bands, 0.46 eV, is well under HSE06's, 1.14, so their edges may be other states than the real ones, or have other shapes.", "The magnetic cell is twice as large as the crystal's primitive cell. That folds the bands, so the next band can be the same one, brought from another wavevector."]}, "run_times": {"this_property": ["r²SCAN+rVV10 single point with band energies, 6 runs (24 atoms, 60 k-points, spin-polarised): from 3.3 min (bands at 1 k-point) to 12 min (bands at 320 k-points) on 16 vCPUs (Intel Xeon), summing to 45 min.", "BoltzTraP2, band interpolation and Boltzmann transport (24 atoms, 18 bands, 431 irreducible k-points): 5 s on 4 vCPUs (AMD EPYC).", "Together these used 12 vCPU-hours."]}}